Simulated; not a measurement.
{"formula": "La4GaSbN", "space_group": "Cmcm", "property": "plasma frequency and Fermi velocity", "method": {"name": "r²SCAN+rVV10", "program": "The DFT code and BoltzTraP2 26.3.1", "known_error": "In our tests on 28 metals, its plasma frequencies missed the measured ones by 13% in the median and were mostly too high, most of all in the magnets Fe and FeSn, at 1.7 and 2.6 times the measured."}, "notes": ["BoltzTraP2 interpolated the bands from 1628 irreducible k-points. The sums over the Fermi surface are at 300 K, without spin–orbit coupling. The plasma frequency is Drude's, unscreened. All electrons are taken to have one mean free path λ, which isn't calculated. Correlations that make electrons heavier are left out."], "caution": "The crystal's structure or ground state is in some doubt; see the notes after the results.", "values": {"plasma_frequency_eV": 2.0, "rms_fermi_velocity_1e5_m_per_s": 2.51, "resistivity_times_mean_free_path_1e-16_ohm_m2": 33.3, "lowest_plasma_frequency_eV": 1.89, "highest_plasma_frequency_eV": 2.16, "resistivity_times_mean_free_path_along_best_axis_1e-16_ohm_m2": 28.2, "resistivity_times_mean_free_path_along_worst_axis_1e-16_ohm_m2": 36.9}, "structure": {"cell": {"a": 6.962, "b": 16.434, "c": 6.996}, "sites": [["La", "4c", 0, 0.0778, 0.25], ["La", "4c", 0, 0.4132, 0.25], ["La", "8d", 0.25, 0.25, 0], ["Ga", "4c", 0, 0.8837, 0.25], ["Sb", "4c", 0, 0.6081, 0.25], ["N", "4c", 0, 0.2365, 0.25]], "relaxed_in": "r²SCAN+rVV10", "starting_structure": "a calculated one from the Alexandria database"}, "ground_state": {"method": "r²SCAN+rVV10", "program": "dft", "energy_above_hull_meV_per_atom": 70, "magnetic_order": "none"}, "notes_on_the_results": {"notes": ["The plasma frequency is 2.16 eV along c, 1.93 along b and 1.89 along a, with a root mean square of 2.00. On their own k-mesh, these sums have 0.70 states per eV and atom at the Fermi level.", "The resistivity times λ is 28.2 × 10⁻¹⁶ Ω m² along c, 36.5 along b and 36.9 along a, with a harmonic mean of 33.3.", "The remaining notes are on the crystal's structure and ground state.", "Started from a learned potential's guess instead, DFT relaxes the crystal into another form, with space group Cmcm and 28.89 Å³ per atom, which is 7 meV per atom lower, and which the energy above the hull doesn't count."]}, "run_times": {"this_property": ["r²SCAN+rVV10 single point with band energies, 10 runs (14 atoms, 120 k-points): from 15 s (bands at 42 k-points) to 72 s (bands at 814 k-points) on 16 vCPUs (AMD EPYC), summing to 6.9 min.", "BoltzTraP2, band interpolation and Boltzmann transport, 5 runs (14 atoms, 8 bands): from 2 s (42 irreducible k-points) to 13 s (1,628 irreducible k-points) on 4 vCPUs, summing to 24 s.", "Together these used 1.9 vCPU-hours."]}}